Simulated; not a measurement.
{"formula": "Sn0.5Pt0.5O2", "space_group": "P4_2/mnm", "property": "random alloy", "of": {"alloy": "Sn1-xPtxO2", "x": 0.5}, "method": {"name": "r²SCAN on a special quasirandom cell of 60 atoms, at 0 K and without the entropy of mixing; the gap is HSE06's without spin–orbit coupling, from that cell's highest filled level to its lowest empty one", "program": "The DFT code, and icet 4.0 for the arrangement", "known_error": "In our tests on nine compounds of Pd, Pt or Ir without moments, none an oxide, fluoride or chloride, HSE06 missed the measured gap by 0.3 eV on average, either way."}, "notes": ["The gap is that of one small arrangement, whose outermost levels may lie on a few atoms, so it can differ in a larger cell.", "Spin–orbit coupling is left out, which may narrow the gap.", "The distances are means over each shared site's 6 nearest atoms in the structure that is given, and leave out any bond that the cell has formed since.", "The formation energy is relative to fcc Pt, grey Sn and O₂ molecules."], "caution": "Some of these results are doubtful; see the notes after them.", "values": {"band_gap_eV": 2.36, "mixing_energy_meV_per_atom": -0.3, "interaction_parameter_eV_per_shared_site": -0.004, "formation_energy_eV_per_atom": -1.228, "net_spin_moment_μB_per_atom": 0.0, "density_g_per_cm3": 9.13, "volume_Å3_per_atom": 11.45, "volume_above_vegards_law_percent": -0.2, "mean_lengths_of_the_given_structures_bonds_Å": {"Sn–O": 2.05, "Pt–O": 2.02}}, "structure": {"cell": {"a": 4.642, "c": 3.189}, "sites": [[{"Sn": 0.5, "Pt": 0.5}, "2a", 0, 0, 0], ["O", "4f", 0.3083, 0.3083, 0]], "relaxed_in": "r²SCAN", "starting_structure": "one between the relaxed SnO2 and PtO2, both begun in the structure of SnO2, which is a calculated one from the Materials Project"}, "ground_state": {"method": "r²SCAN", "program": "dft", "energy_above_hull_meV_per_atom": 19}, "notes_on_the_results": {"notes": ["The cell didn't keep the structure that is given, since the atoms of one kind of site moved 0.13 Å together, so its values are those of a distorted form.", "By a learned potential, PtO2 would distort in this structure and gain 26 meV per atom. Its energy and volume leave that out, while the alloy's cell was free to distort, so the mixing energy may be too low, and the departure from Vegard's law may be the distortion's.", "Among measured and predicted phases the hull is of PtO2 (Pnnm) and SnO2 (P4_2/mnm), and lies 19 meV per atom below the end members in this structure, from which the mixing energy is taken.", "Neither end member was found to have moments, and the cell was started with parallel spins on Pt. Another cell, which was started without spin, gave a mixing energy of −0.3 meV per atom, at x = 0.5. No other start was tried, so a lower state may exist.", "The cell ended with next to no moment.", "The structure is the supercell's average, in SnO2's symmetry, and the atoms lie up to 0.26 Å from its sites. A learned potential took the relaxation's first steps, and DFT finished it.", "Another structure of this formula, one from OQMD in space group Cmmm, lies 9 meV per atom above the crystal."]}, "run_times": {"this_property": ["r²SCAN single point, 3 runs (6 atoms): from 5 s (72 k-points) to 7 s (504 k-points) on 4 vCPUs (AMD EPYC), summing to 18 s.", "r²SCAN relaxation (6 atoms, 128 k-points, 7 steps): 8 s on 4 vCPUs (AMD EPYC).", "r²SCAN single point with band energies, 2 runs (6 atoms, 175 k-points): 6 s (bands at 3 k-points) and 11 s (bands at 93 k-points) on 4 vCPUs (Intel Xeon).", "r²SCAN+SOC single point with band energies (6 atoms, 72 k-points, bands at 9 k-points): 7 s on 4 vCPUs (AMD EPYC).", "The learned potential PET-MAD, first guess at the structure, which DFT may not use (6 atoms): 12 s on 4 vCPUs (AMD EPYC).", "r²SCAN single point, 12 runs: from 3 s (6 atoms, 300 k-points, spin-polarised, light settings) to 8 s (12 atoms, 160 k-points, spin-polarised, light settings) on 4 vCPUs (AMD EPYC), summing to 52 s.", "r²SCAN single point, 2 runs (60 atoms, 144 k-points): 2.4 to 2.5 min each on 16 vCPUs (AMD EPYC).", "r²SCAN relaxation (6 atoms, 512 k-points, 6 steps): 6 s on 4 vCPUs (AMD EPYC).", "r²SCAN relaxation, 3 runs (60 atoms, 60 k-points, 4 steps): from 97 s to 3.5 min (spin-polarised) on 16 vCPUs (AMD EPYC), summing to 8.2 min.", "r²SCAN single point with band energies, 3 runs (6 atoms, 648 k-points): from 4 s (bands at 29 k-points) to 5 s (bands at 301 k-points) on 4 vCPUs (AMD EPYC), summing to 13 s.", "r²SCAN single point with band energies, 3 runs: from 7 s (6 atoms, 648 k-points, bands at 955 k-points) to 1.9 min (60 atoms, 18 k-points, bands at 95 k-points) on 16 vCPUs (AMD EPYC), summing to 3.4 min.", "The learned potential PET-OMat, relaxations of the shaken end members, with the choice of their supercell (60 atoms): 45 s on 4 vCPUs (AMD EPYC).", "icet and the learned potential PET-OMat, search for a special quasirandom structure, and its relaxation to start DFT from (60 atoms): 45 s on 4 vCPUs (AMD EPYC).", "r²SCAN relaxation, unconverged, 2 runs (60 atoms, 60 k-points, 6 steps): 2.8 min and 6.4 min (spin-polarised) on 16 vCPUs (AMD EPYC).", "HSE06 single point with band energies (60 atoms, 18 k-points, bands at 3 k-points): 1.7 min on 32 vCPUs (AMD EPYC).", "Together these used 8.0 vCPU-hours.", "Of these, the runs added for a random alloy's supercell (methods run: r²SCAN, a learned potential, HSE06) used 8.0 vCPU-hours.", "A calculation may also rest on runs that weren't added for it.", "Its runs, timed or not, include those on its pure end members."]}}